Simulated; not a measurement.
{"formula": "Pd2CuIn", "space_group": "I4/mmm", "property": "electric field gradients and quadrupole couplings", "method": {"name": "r²SCAN", "program": "our DFT code", "known_error": "In our tests on 74 crystals, 83 quadrupole couplings of various elements lay typically 10% from the measured ones, and within 25% four times in five, though small ones can be far off."}, "notes": ["The gradients are for atoms at rest. Vzz is the tensor's principal value of largest size. A coupling is the size of eQVzz/h, for the isotope's tabulated quadrupole moment Q (Stone, IAEA, INDC(NDS)-0833, 2021).", "Spin–orbit coupling is left out, which can move the gradients at and beside In. In our tests it moved some heavy elements' by next to nothing, and Bi's in Bi₂Se₃ by over half.", "The gradient at Pd is what is left of large parts that cancel. In our repeats of gradients over 0.3 × 10²¹ V/m² that passed our other checks, our DFT code's and VASP's sizes differed by over a quarter at 3 of 36 sites of Pd and 12 of 55 of Pt."], "caution": "Some of these results are doubtful; see the notes after them.", "values": {"sites": {"Pd": {"Vzz_1e21_V_per_m2": 5.51, "asymmetry": 0.0, "isotope": "105Pd", "quadrupole_coupling_size_MHz": 87.9, "highest_NQR_line_MHz": 26.4}, "Cu": {"Vzz_1e21_V_per_m2": -2.16, "asymmetry": 0.0, "Vzz_axis": "along c", "isotope": "63Cu", "quadrupole_coupling_size_MHz": 11.5, "highest_NQR_line_MHz": 5.76}, "In": {"Vzz_1e21_V_per_m2": -4.77, "asymmetry": 0.0, "isotope": "115In", "quadrupole_coupling_size_MHz": 89.1, "highest_NQR_line_MHz": 14.8}}}, "structure": {"cell": {"a": 4.095, "c": 7.264}, "sites": [["Pd", "4d", 0, 0.5, 0.25], ["Cu", "2a", 0, 0, 0], ["In", "2b", 0, 0, 0.5]], "relaxed_in": "r²SCAN", "starting_structure": "a calculated one from the Open Quantum Materials Database"}, "ground_state": {"method": "r²SCAN", "program": "our DFT code", "energy_above_hull_meV_per_atom": 0, "magnetic_order": "none"}, "notes_on_the_results": {"notes": ["By Löwdin's projections, Cu's d orbitals hold 9.79 electrons, and dxy + dx²−y² − (dxz + dyz)/2 − dz² is −0.01, with z along the axis of Vzz. These counts move charge from anions to cations, so they compare only between sites with like neighbours, and to about 0.03 electron. A positive imbalance makes Vzz more positive, but uneven p orbitals, which aren't counted, often outweigh it.", "At Pd and In, a coarser mesh of k-points may change the gradient by up to a quarter, or by 0.04 × 10²¹ V/m² where it is small.", "The remaining notes are on the crystal's structure and ground state.", "Learned potentials relaxed some other structures of this formula and put them higher, and DFT didn't calculate them, so one may still be lower."]}, "run_times": {"this_property": ["Our DFT code, r²SCAN single point with electric field gradients (4 atoms, 18,000 k-points): 27 s on 16 vCPUs (AMD EPYC).", "Our DFT code, r²SCAN single point with electric field gradients (4 atoms, 6,400 k-points): 34 s on 4 vCPUs (AMD EPYC).", "Our DFT code, r²SCAN single point (4 atoms, 3,456 k-points): 24 s on 4 vCPUs (AMD EPYC).", "Together these used 11 vCPU-minutes."]}}